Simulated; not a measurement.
{"formula": "NiInGaF6", "space_group": "P312", "property": "band gap and magnetic moments under pressure", "method": {"name": "r²SCAN+U (U = 2.4 eV on Ni), from cells of slightly less and more volume with the shape and atoms relaxed, at 0 K", "program": "dft", "known_error": "In our tests of r²SCAN on nine mostly stiff crystals without moments, the gap's dE/d ln V was on average 1.0 eV from the measured one and its dE/dP 7 meV per GPa, though a soft crystal's error per GPa can be many times that, and those tests say nothing of a magnet's slopes."}, "notes": ["The remaining notes are on the crystal's structure and ground state.", "In our tests on five chlorides and bromides, the gap in r²SCAN with a U was up to 1.5 eV too narrow. We have tested no fluoride, whose gap may be several eV too narrow.", "r²SCAN+U can choose the wrong magnetic order, or give one to a crystal that really has none."], "caution": "The crystal's structure or ground state is in some doubt; see the notes after the results.", "values": {"gap_slope_with_pressure_meV_per_GPa": -201, "gap_slope_with_log_volume_eV": 8.15, "least_direct_gap_slope_with_log_volume_eV": 8.06, "log_moment_slope_with_log_volume": -0.01, "hydrostatic_bulk_modulus_GPa": 40.5}, "structure": {"cell": {"a": 5.212, "c": 6.013}, "sites": [["Ni", "1a", 0, 0, 0], ["In", "1d", "1/3", "2/3", 0.5], ["Ga", "1e", "2/3", "1/3", 0], ["F", "6l", 0.3492, 0.0475, 0.8231]], "relaxed_in": "r²SCAN+U (U = 2.4 eV on Ni)", "starting_structure": "a calculated one from the Alexandria database"}, "ground_state": {"method": "r²SCAN+U", "program": "dft", "energy_above_hull_meV_per_atom": 99, "band_gap_eV": 3.45, "magnetic_order": "ferromagnetic", "kind_of_order_is_decided_in_this_method": false}, "notes_on_the_results": {"notes": ["With 2% less and more volume (steps of 0.02 in ln V), and the shape and atoms relaxed, in the same magnetic order, the pressure changes by +0.86 and −0.77 GPa, which is a bulk modulus of 40.5 GPa. Each 1% of volume changes a by 0.17% and c by 0.65%.", "The r²SCAN+U gap changes by −165 meV when squeezed and by +161 meV when stretched, so dE/d ln V is 8.15 eV and dE/dP is −200.9 meV per GPa.", "The least direct gap changes by −163 meV when squeezed and by +159 meV when stretched, so its dE/d ln V is 8.06 eV and its dE/dP is −198.9 meV per GPa.", "The integral of the spin density's size, which is 0.23 μB per atom, changes by +0.02% when squeezed and by −0.02% when stretched, so d ln m/d ln V is −0.01. The net moment doesn't change.", "The remaining notes are on the crystal's structure and ground state.", "The lowest calculated mixture of competing phases rests on the fitted energy of Ni, with which that metal's compounds are usually off by 0.1 eV for each of its atoms, and seldom by over 0.3. Alloys and other metal-rich compounds of Ni are left out in r²SCAN+U, and one of them might lower the mixture.", "The magnetic order is undecided, since the lowest states are too close to rank with confidence.", "The gap depends on the order: in r²SCAN+U and on the same k-points, another state, with opposed spins and no net moment, has a gap that is 0.16 eV wider."]}, "run_times": {"this_property": ["r²SCAN+U relaxation in a fixed cell, 5 runs (9 atoms, 294 k-points, spin-polarised): from 9 s (1 step) to 23 s (4 steps) on 16 vCPUs (AMD EPYC), summing to 71 s.", "r²SCAN+U single point with band energies, 3 runs (9 atoms, 294 k-points, bands at 43 k-points, spin-polarised): 33 to 34 s each on 4 vCPUs (AMD EPYC), summing to 1.7 min.", "Together these used 26 vCPU-minutes."]}}